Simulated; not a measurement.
{"formula": "KV(SO4)2", "space_group": "C2/m", "property": "lattice thermal conductivity", "of": {"temperature_K": 300}, "method": {"name": "the phonons' Boltzmann equation with three-phonon, four-phonon and isotope scattering but none by spins, and wave-like tunnelling between branches, on forces from r²SCAN+U", "program": "The DFT code, and phono3py 4.13, with our own scripts for the force constants, the four-phonon rates and the isotopes' scattering", "known_error": "In our test of r²SCAN near 300 K on 44 crystals that are bonded in three dimensions, it lay typically 13% above single crystals' measured values and 50% above polycrystals', and one in ten was off by a factor of 2. None of those was a metal or a magnet, or held hydrogen. Our first tests had four-phonon rates from the quartic constants alone. With this record's method, on r²SCAN's or r²SCAN+rVV10's forces from the DFT code, 68 crystals' conductivities near 300 K lay a median of 12% above their measured values, and missed them by a factor of 1.3 on average. Most of those have no molecular ion."}, "notes": ["The crystal is taken as perfectly ordered, and any mixing of its elements on one kind of site, as in a solid solution, would usually lower the conductivity, and greatly if their masses differ widely.", "The conductivity is a mean over directions, for the perfect lattice as it is at 0 K, whether or not that survives to this temperature.", "The force constants were fitted to the forces in 58 randomly displaced supercells, with Born charges found by perturbation theory with PBEsol+U, on the crystal as relaxed in that, with a U of 2.4 eV on V.", "The strongest bonds set the cubic forces' share, which says little of a loosely held atom.", "The carriers' medians are weighted by the heat that each mode carries, and that of the free path needn't be the product of the other two. These medians follow whichever modes still carry the heat, so more scattering can raise them.", "The carriers' speed along a direction is only its part that way, and the figures that name no direction are of the mean.", "Branches are counted from the lowest at each wavevector.", "The phonons' mesh has 630 wavevectors, and a listed mode's share of the heat is that of all its equivalent wavevectors together. The modes nearest Γ also stand for the longer waves that the mesh misses, so their shares, and those of the lowest frequencies, depend on the mesh.", "Tunnelling between branches is in the conductivity, and is left out of the shares of the heat and of the medians.", "An element's sites are numbered in the order in which the structure lists them.", "The heat capacity and the diffusivity too are the vibrations' alone.", "Wavevectors q are in the reciprocal axes of the conventional cell.", "The remaining notes are on the crystal's structure and ground state.", "In our tests on oxides, the gap in r²SCAN with a U missed measured ones by 0.5 eV on average, and was about as often too wide as too narrow.", "r²SCAN+U can choose the wrong magnetic order, or give one to a crystal that really has none."], "caution": "Some of these results are doubtful; see the notes after them.", "structure": {"cell": {"a": 8.212, "b": 5.167, "c": 7.846, "beta": 94.23}, "sites": [["K", "2a", 0, 0, 0], ["V", "2c", 0, 0, 0.5], ["S", "4i", 0.3711, 0, 0.7011], ["O", "4i", 0.2421, 0, 0.5611], ["O", "4i", 0.3128, 0, 0.8705], ["O", "8j", 0.0225, 0.2673, 0.3186]], "relaxed_in": "r²SCAN+U (U = 1 eV on V)", "starting_structure": "a calculated one from the Materials Cloud three-dimensional crystals database, as copied in the data set Massive Atomic Diversity"}, "values": {"conductivity_W_per_m_K": 2.0, "conductivity_by_axis_W_per_m_K": {"a": 2.0, "b": 3.2, "c": 0.84}, "principal_conductivities_W_per_m_K": [0.82, 2.0, 3.2], "isotopically_pure_conductivity_W_per_m_K": 2.0, "conductivity_in_100_nm_grains_W_per_m_K": 1.8, "conductivity_by_axis_within_one_100_nm_grain_W_per_m_K": {"a": 1.9, "b": 2.9, "c": 0.77}, "frequency_below_which_heat_is_carried_in_100_nm_grains_cm-1": {"50%": 104, "90%": 359}, "percent_of_heat_by_the_lowest_three_branches_in_100_nm_grains": 42, "lattice_thermal_diffusivity_mm2_per_s": 1.0, "isochoric_heat_capacity_MJ_per_m3_K": 1.97, "heat_carriers": {"median_free_path_nm": 3.2, "median_speed_km_per_s": 2.5, "median_lifetime_ps": 1.3, "percent_of_heat_capacity_that_carries_half_the_heat": 4.9}, "heat_carriers_along_the_best_direction": {"median_speed_km_per_s": 2.4, "median_lifetime_ps": 1.2, "percent_of_heat_capacity_that_carries_half_the_heat": 2.8}, "heat_carriers_along_the_worst_direction": {"median_speed_km_per_s": 1.5, "median_lifetime_ps": 2.3, "percent_of_heat_capacity_that_carries_half_the_heat": 0.8}, "frequency_below_which_heat_is_carried_cm-1": {"50%": 95, "90%": 354}, "percent_of_heat_by_frequency_cm-1": {"0 to 50": 23, "50 to 100": 29, "100 to 150": 12, "150 to 200": 11, "200 to 250": 7, "250 to 300": 3, "300 to 350": 5, "350 to 400": 4, "400 to 450": 1, "450 to 500": 1, "over 500": 5}, "percent_of_heat_by_branch": {"1": 10, "2": 19, "3": 17, "4": 4, "5": 5, "6": 4, "7 to 36": 40}, "modes_that_carry_the_most_heat": [{"branch": 2, "at": "q = (0, 1/9, 0)", "equivalent_wavevectors": 2, "frequency_cm-1": 21, "speed_km_per_s": 3.0, "lifetime_ps": 32, "percent_of_heat": 2.4}, {"branch": 3, "at": "q = (0, 1/9, 0)", "equivalent_wavevectors": 2, "frequency_cm-1": 51, "speed_km_per_s": 6.5, "lifetime_ps": 5.4, "percent_of_heat": 2.0}, {"branch": 3, "at": "q = (0, 1/9, 1/7)", "equivalent_wavevectors": 4, "frequency_cm-1": 55, "speed_km_per_s": 5.9, "lifetime_ps": 4.0, "percent_of_heat": 2.0}, {"branch": 3, "at": "q = (1/5, 1/9, 0)", "equivalent_wavevectors": 4, "frequency_cm-1": 63, "speed_km_per_s": 5.7, "lifetime_ps": 3.9, "percent_of_heat": 2.0}, {"branch": 3, "at": "q = (1/5, 0, 0)", "equivalent_wavevectors": 2, "frequency_cm-1": 40, "speed_km_per_s": 4.8, "lifetime_ps": 7.0, "percent_of_heat": 1.7}, {"branch": 2, "at": "q = (1/5, 0, 0)", "equivalent_wavevectors": 2, "frequency_cm-1": 24, "speed_km_per_s": 2.9, "lifetime_ps": 15, "percent_of_heat": 1.3}, {"branch": 3, "at": "q = (1/5, 1/9, 1/7)", "equivalent_wavevectors": 4, "frequency_cm-1": 65, "speed_km_per_s": 5.6, "lifetime_ps": 3.0, "percent_of_heat": 1.2}, {"branch": 3, "at": "q = (0, 0, 1/7)", "equivalent_wavevectors": 2, "frequency_cm-1": 26, "speed_km_per_s": 4.2, "lifetime_ps": 9.5, "percent_of_heat": 1.1}], "heat_capacity_weighted_anharmonic_linewidth_percent_of_frequency": 3.3, "cubic_forces_at_classical_thermal_displacements_percent_of_harmonic": 14, "four_phonon_percent_of_heat_carrying_phonons_scattering": 14, "tunnelling_percent_of_conductivity": 15}, "ground_state": {"method": "r²SCAN+U", "program": "dft", "energy_above_hull_meV_per_atom": 0, "magnetic_order": "antiferromagnetic", "kind_of_order_is_decided_in_this_method": false}, "notes_on_the_results": {"notes": ["Those differ slightly, which adds to the error of any difference between the runs, and can by itself fail a check.", "The isotopes' scattering is by Tamura's formula, with each atom's density of modes from our own sum over 27,777 wavevectors, in place of phono3py's widths.", "The four-phonon rates are our own sum of the golden rule. Beside the quartic constants, their amplitude has the cubic ones in second order, which cancel much of the quartic term where stiff bonds swing.", "Resonances, which the three-phonon rates already count, are subtracted from the four-phonon ones, and a rate that then falls below zero is set to zero.", "The direction of the lowest principal value lies 4° from the normal to a and b.", "The forces are those of the antiferromagnetic state that was calculated, at 0 K. Its spins or orbitals then have less symmetry than the crystal, so the fit averages the force constants over their domains, and misses the harmonic forces by 2.0%. Heat that the spins carry is left out, and so is their scattering of phonons. That scattering would lower the lattice's part, above all where the spins are disordered. In our test at 300 K, MnF₂, MnO and MnTe, and NiO and Fe₂O₃ with a U, came out at 0.7 to 1.4 times their measured conductivities, but Cr₂O₃ at 3.4 times.", "The conductivity would be 15% higher without four-phonon scattering, and 2% lower in the relaxation-time approximation.", "Our own correction for the longest sound waves, which phono3py's mesh samples poorly, gives 8% of the conductivity.", "The grains' walls are taken to scatter every phonon. The conductivity in grains includes 0.31 W/(m K) of tunnelling, which was calculated again with the walls' scattering added to the modes' widths. The values by axis within one grain include tunnelling.", "Tunnelling isn't calculated again for the mean values without four-phonon scattering and with one isotope of each element, but is held at 0.31 W/(m K).", "By the fitted force constants, the lowest optical mode at Γ is 80 cm⁻¹, with 100% of its kinetic energy on O (82% on O3 and 17% on O2); and the lowest mode of the waves that double the cell, at q = (1, 0, 1/2), is 33 cm⁻¹, with 56% of its kinetic energy on O (47% on O3) and 41% on K. Under 40 cm⁻¹ the fit can be off by tens of cm⁻¹, and can hide a weak instability. A mode can be low because its atoms are heavy, so these shares needn't show which atom is held most loosely.", "A separate calculation of its harmonic spectrum, by frozen waves, found no imaginary mode at its own wavevectors.", "The remaining notes are on the crystal's structure and ground state.", "The magnetic order is undecided, since the lowest states are too close to rank with confidence.", "The gap depends on the order: in r²SCAN+U and on the same k-points, another state, with a net moment of 2.0 μB per formula unit, has a gap that is 0.38 eV narrower."]}, "run_times": {"this_property": ["Drawing of randomly displaced supercells: 2 s on 4 vCPUs (Intel Xeon).", "r²SCAN+U single point, 60 runs (spin-polarised): from 29 s (72 atoms, 2×2×2 k-mesh) to 8.5 min (120 atoms, 2×2×2 k-mesh) on 16 vCPUs (AMD EPYC), summing to 2.1 h.", "r²SCAN+U single point (120 atoms, 2×2×2 k-mesh, spin-polarised): 16 min on 16 vCPUs (AMD EPYC).", "r²SCAN+U single point (120 atoms, 2×2×2 k-mesh, spin-polarised): 46 min on 32 vCPUs (Intel Xeon).", "r²SCAN+U single point, with its SCF unconverged (120 atoms, 2×2×2 k-mesh, spin-polarised): 25 min on 16 vCPUs (AMD EPYC).", "PBEsol+U single point, 3 runs (24 atoms, spin-polarised): from 12 s (45 k-points) to 21 s (128 k-points) on 16 vCPUs (AMD EPYC), summing to 45 s.", "PBEsol+U single point, 2 runs (24 atoms, 16 k-points, spin-polarised, light settings): 11 to 13 s each on 4 vCPUs (AMD EPYC).", "PBEsol+U search for the lowest filling of the orbitals, 2 runs (24 atoms, 12 k-points, spin-polarised, light settings): 14 s to 3.2 min each on 4 vCPUs (AMD EPYC).", "PBEsol+U relaxation (24 atoms, 45 k-points, spin-polarised, 6 steps): 27 s on 16 vCPUs (AMD EPYC).", "PBEsol+U single point with band energies, 3 runs (24 atoms, 128 k-points, spin-polarised): from 23 s (bands at 15 k-points) to 44 s (bands at 45 k-points) on 16 vCPUs (AMD EPYC), summing to 1.8 min.", "PBEsol+U DFPT permittivity and Born charges with their ground state (24 atoms, 54 k-points, further k-points of its own for the field's response, spin-polarised): 4.6 min on 16 vCPUs (AMD EPYC).", "phono3py and our own script, phonon Boltzmann transport with three-phonon scattering and randomly sampled four-phonon processes, after a fit of force constants to given forces (12 atoms, 630 three-phonon q-points): 14 min on 16 vCPUs (AMD EPYC).", "Together these used 76 vCPU-hours."]}}